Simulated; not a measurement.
{"formula": "Fr3TlO2", "space_group": "P2_1/m", "property": "electric field gradients and quadrupole couplings", "method": {"name": "r²SCAN+rVV10", "program": "dft", "known_error": "In our tests on 74 crystals, 83 quadrupole couplings of various elements lay typically 10% from the measured ones, and within 25% four times in five, though small ones can be far off."}, "notes": ["The gradients are for atoms at rest. Vzz is the tensor's principal value of largest size. A coupling is the size of eQVzz/h, for the isotope's tabulated quadrupole moment Q (Stone, IAEA, INDC(NDS)-0833, 2021). A site's number counts its element's sites in the structure's order.", "Spin–orbit coupling is left out, which can move the gradients at and beside Tl. In our tests it moved some heavy elements' by next to nothing, and Bi's in Bi₂Se₃ by over half.", "The remaining notes are on the crystal's structure and ground state.", "Nearly all the compounds of Fr from which the hull is built are copies of like elements' compounds, so a missing competing phase is likelier than usual.", "The gap in r²SCAN+rVV10 is typically 20 to 30% too narrow, by our tests."], "values": {"sites": {"Fr1": {"Vzz_1e21_V_per_m2": -19.6, "asymmetry": 0.76}, "Fr2": {"Vzz_1e21_V_per_m2": 12.3, "asymmetry": 0.8}, "Fr3": {"Vzz_1e21_V_per_m2": -12.9, "asymmetry": 0.45}, "Tl": {"Vzz_1e21_V_per_m2": 69.2, "asymmetry": 0.34}, "O1": {"Vzz_1e21_V_per_m2": 4.77, "asymmetry": 0.79, "Vzz_axis": "towards a neighbouring Tl", "isotope": "17O", "quadrupole_coupling_size_MHz": 2.96, "highest_NQR_line_MHz": 0.809}, "O2": {"Vzz_1e21_V_per_m2": 4.96, "asymmetry": 0.75, "Vzz_axis": "towards a neighbouring Tl", "isotope": "17O", "quadrupole_coupling_size_MHz": 3.07, "highest_NQR_line_MHz": 0.847}}}, "structure": {"cell": {"a": 7.019, "b": 4.22, "c": 13.464, "beta": 94.42}, "sites": [["Fr", "2e", 0.1521, 0.25, 0.2556], ["Fr", "2e", 0.7544, 0.25, 0.4812], ["Fr", "2e", 0.7558, 0.25, 0.9982], ["Tl", "2e", 0.2923, 0.25, 0.7601], ["O", "2e", 0.075, 0.25, 0.6302], ["O", "2e", 0.0778, 0.25, 0.873]], "relaxed_in": "r²SCAN+rVV10", "starting_structure": "a guess, made by putting other elements into another crystal's structure, with its cell estimated from like compounds, by learned potentials and a fit to DFT's volumes"}, "ground_state": {"method": "r²SCAN+rVV10", "program": "dft", "energy_above_hull_meV_per_atom": 0, "magnetic_order": "none"}, "notes_on_the_results": {"notes": ["By Löwdin's projections, O1's p orbital along the axis of Vzz holds 1.62 electrons, and the two across it 1.80 each on average; O2's p orbital along the axis of Vzz holds 1.62 electrons, and the two across it 1.80 each on average. These counts move charge from anions to cations, so they compare only between sites with like neighbours, and to about 0.03 electron. In our tests an imbalance of under 0.2 electron followed the gradient poorly.", "We haven't compared a gradient at Fr1, Fr2, Fr3 and Tl with measurement, so the known error doesn't cover it.", "The remaining notes are on the crystal's structure and ground state.", "The crystal's relaxation began in space group P-1 with 12 atoms in the primitive cell, and ended within 0.03 Å of the higher symmetry of space group P2_1/m."]}, "run_times": {"this_property": ["r²SCAN+rVV10 single point with electric field gradients (12 atoms, 96 k-points): 28 s on 16 vCPUs (Intel Xeon).", "r²SCAN+rVV10 single point (12 atoms, 96 k-points): 33 s on 16 vCPUs (Intel Xeon).", "Together these used 16 vCPU-minutes."]}}